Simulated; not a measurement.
{"formula": "SrFeF5", "space_group": "P2_1/c", "property": "magnetic ordering temperature, exchange couplings and magnons", "method": {"name": "r²SCAN+U (U = 2.5 eV on Fe) fit to collinear orders' energies, with a classical Monte Carlo", "program": "The DFT code and UppASD 6.0.2", "known_error": "On oxides and fluorides with a U it was mostly too low, and came within a quarter of the measured ordering temperature for 7 of 9 in our first test but only 1 of 11 in a second, where it gave 0.1 to 2 times the measured one, and it was far too high for a ferromagnetic iodide."}, "notes": ["These values belong to the calculated collinear order, which may well not be the real one, and another order would have others.", "The couplings are from the energies of collinear orders, with the relaxed crystal held. 12 runs were made, in cells of up to 112 atoms. The k-meshes have 8 to 18 points.", "The model leaves out anisotropy, which can hold a collinear order against a small gain.", "The Curie–Weiss temperature is much rougher than an ordering temperature, and can have the wrong sign where couplings compete.", "A coupling's neighbours are the number of such pairs that an atom of its first site has, on average.", "With the same couplings, quantum spins S would have mean-field and Curie–Weiss temperatures (S + 1)/S times as large as these classical ones.", "With a U the couplings and magnons may still be too strong. Classical spins order too low, which can hide that in the temperature.", "An element's sites are numbered as they come in the structure.", "The remaining notes are on the crystal's structure and ground state.", "In our tests on five chlorides and bromides, the gap in r²SCAN with a U was up to 1.5 eV too narrow. We have tested no fluoride, whose gap may be several eV too narrow.", "r²SCAN+U can choose the wrong magnetic order, or give one to a crystal that really has none."], "values": {"neel_temperature_K": 21, "mean_field_temperature_K": 138, "curie_weiss_temperature_K": -139, "model_keeps_the_order": false, "magnon_bandwidth_meV": null, "mean_spins_with_what_they_induce_μB": {"Fe1": 5.0, "Fe2": 5.0}, "chief_couplings": [{"pair": "Fe1–Fe2", "distance_Å": 3.66, "neighbours": 1, "spins": "opposed", "J_meV": -15.5}, {"pair": "Fe1–Fe2", "distance_Å": 3.89, "neighbours": 1, "spins": "opposed", "J_meV": -19.6}, {"pair": "Fe1–Fe2", "distance_Å": 4.68, "neighbours": 1, "spins": "opposed", "J_meV": -0.19}, {"pair": "Fe1–Fe2", "distance_Å": 5.1, "neighbours": 1, "spins": "parallel", "J_meV": -0.17}, {"pair": "Fe2–Fe2", "distance_Å": 4.47, "neighbours": 2, "spins": "parallel", "J_meV": -0.13}, {"pair": "Fe1–Fe1", "distance_Å": 5.08, "neighbours": 1, "spins": "opposed", "J_meV": -0.6}]}, "structure": {"cell": {"a": 7.048, "b": 7.271, "c": 14.697, "beta": 95.29}, "sites": [["Sr", "4e", 0.0003, 0.1526, 0.1381], ["Sr", "4e", 0.3095, 0.1555, 0.4134], ["Fe", "4e", 0.1893, 0.6829, 0.1247], ["Fe", "4e", 0.4933, 0.6186, 0.3384], ["F", "4e", 0.0036, 0.0117, 0.6081], ["F", "4e", 0.0288, 0.6912, 0.7062], ["F", "4e", 0.0412, 0.6755, 0.5338], ["F", "4e", 0.304, 0.0029, 0.9048], ["F", "4e", 0.3133, 0.1614, 0.2432], ["F", "4e", 0.3167, 0.197, 0.0685], ["F", "4e", 0.3167, 0.5526, 0.2291], ["F", "4e", 0.3428, 0.6687, 0.8499], ["F", "4e", 0.3493, 0.5782, 0.0405], ["F", "4e", 0.3927, 0.6348, 0.6464]], "relaxed_in": "r²SCAN+U (U = 2.5 eV on Fe)", "starting_structure": "a measured one from the Crystallography Open Database"}, "ground_state": {"method": "r²SCAN+U", "program": "dft", "energy_above_hull_meV_per_atom": 0, "magnetic_order": "antiferromagnetic"}, "notes_on_the_results": {"notes": ["They are fitted to E = −Σ J e·e over pairs of unit vectors, so a positive J favours parallel spins. There are 7 couplings, out to 5.1 Å, which take in those of longer bonds. Of the couplings, 1 is too small to tell from none, and taken as none. The fit misses the energies by 0.05 meV per spin, where those energies span 36 meV per spin.", "All of one atom's couplings add up to: Fe1 +35.7, Fe2 +34.9 meV. In such a sum each counts as positive where it favours this order. In the model, parallel spins lie 36 meV per spin above this order, with the structure held.", "Cooled in UppASD, the model ends in another collinear order, 0.17 meV per spin below this order. That gain is 1.0% of the cooled state's energy. In that state the Fe1–Fe2 pairs at 5.10 Å that are parallel in this order have a mean cosine of −1.00.", "In a classical Monte Carlo (UppASD) the cooled state orders at 21 K, against 138 K in mean field. That state isn't the collinear order that was calculated, but is nearly level with it and has no net moment either, so its temperatures are taken for the crystal's."]}, "run_times": {"this_property": ["r²SCAN+U single point, 12 runs (spin-polarised): from 26 s (56 atoms, 18 k-points) to 77 s (112 atoms, 8 k-points) on 16 vCPUs (AMD EPYC), summing to 9.0 min.", "UppASD, classical Heisenberg Monte Carlo temperature scan with the model's ground state (8 spins and 22 couplings per cell, supercells of some thousands of spins): 31 s on 16 vCPUs (AMD EPYC).", "Together these used 2.5 vCPU-hours."]}}